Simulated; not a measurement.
{"formula": "LaYSc2S4", "space_group": "P2/m", "property": "relaxed structure and formation energy", "method": {"name": "r²SCAN", "program": "dft", "known_error": "On compounds other than oxides and halides in our tests, it missed measured formation enthalpies by 0.06 eV per atom and volumes by 1.6% on average. Its competing phases and elements may have used any of our builds. Put on one zero, their energies agreed within 0.13 meV per atom in nine of ten, but about one magnetic run in fifty ended in another state."}, "notes": ["A learned potential took the relaxation's first steps, and DFT finished it. No distortion of lower symmetry was looked for, except any that an order of spins or orbitals brings, so the crystal may be unstable against one.", "The hull is built from a list of measured and predicted phases of these elements, in the same method. Most of those were relaxed by a learned potential and then loosely by DFT, which in a few left the potential's cell as it was.", "In our tests the cohesive energies of 22 transition metals missed by 0.4 eV per atom on average, and a compound carries its elements' errors in proportion.", "The states at the Fermi level are averaged over about 0.1 eV.", "A label such as Sc1 counts that element's sites, in the structure's order.", "Our list of phases has no other structure of this formula, so none was compared."], "values": {"formation_energy_eV_per_atom": -2.188, "energy_above_hull_meV_per_atom": 51, "cohesive_energy_eV_per_atom": 5.68, "band_gap_eV": 0.0, "states_at_fermi_level_per_eV_per_atom": 0.5, "unenhanced_sommerfeld_coefficient_mJ_per_K2_per_mol_of_atoms": 1.17, "density_g_per_cm3": 4.54, "volume_Å3_per_atom": 20.4, "magnetic_order": "none", "dimensions_of_bonding": 3, "is_polar": false, "nearest_neighbours_Å": {"Sc–S": 2.6, "Y–S": 2.8, "La–S": 2.87}, "neighbours": {"La": "6 S at 2.87 Å, 2 La at 3.83 Å and 4 Y at 3.85 Å [LaS₆ octahedron, angles 84 to 96°]", "Y": "6 S at 2.80 Å, 2 Y at 3.83 Å and 4 La at 3.85 Å [YS₆ octahedron, angles 84 to 96°]", "Sc1": "6 S at 2.68 Å [ScS₆ octahedron, angles 85 to 95°]", "Sc2": "6 S at 2.60 Å [ScS₆ octahedron, angles 85 to 95°]", "S1": "3 Sc (1 at 2.60 and 2 at 2.68 Å), 2 Y at 2.80 Å and 1 La at 2.87 Å", "S2": "3 Sc (2 at 2.60 and 1 at 2.68 Å), 1 Y at 2.80 Å and 2 La at 2.87 Å"}, "shortest_distances_of_other_pairs_Å": {"Sc–Sc": 3.83, "La–Sc": 3.88, "Y–Sc": 3.88}, "lowest_mixture_of_other_formulas": [{"formula": "ScS", "space_group": "P6_3/mmc", "share_of_atoms": 0.5, "formation_energy_eV_per_atom": -2.123, "structure_is_by_analogy": true}, {"formula": "LaYS2", "space_group": "R-3m", "share_of_atoms": 0.5, "formation_energy_eV_per_atom": -2.354, "structure_is_by_analogy": true}], "energy_above_that_mixture_meV_per_atom": 51}, "structure": {"cell": {"a": 6.67, "b": 3.832, "c": 6.757, "beta": 109.03}, "sites": [["La", "1a", 0, 0, 0], ["Y", "1e", 0.5, 0.5, 0], ["Sc", "1f", 0, 0.5, 0.5], ["Sc", "1g", 0.5, 0, 0.5], ["S", "2m", 0.2514, 0, 0.7273], ["S", "2n", 0.2689, 0.5, 0.2797]], "relaxed_in": "r²SCAN", "before_relaxation": {"source": "a calculated one from the Alexandria database", "space_group": "P2/m", "cell": {"a": 6.685, "b": 3.819, "c": 6.776, "beta": 108.89}, "sites": [["La", "1a", 0, 0, 0], ["Y", "1e", 0.5, 0.5, 0], ["Sc", "1f", 0, 0.5, 0.5], ["Sc", "1g", 0.5, 0, 0.5], ["S", "2m", 0.2504, 0, 0.7271], ["S", "2n", 0.2683, 0.5, 0.2794]]}}, "notes_on_the_results": {"notes": ["Through its 6 S, La shares edges with 2 La, 4 Y and 6 Sc, and corners with 6 Sc. Through its 6 S, Y shares edges with 4 La, 2 Y and 6 Sc, and corners with 6 Sc. Through its 6 S, Sc1 shares edges with 4 La, 2 Y and 6 Sc, and corners with 6 Y. Through its 6 S, Sc2 shares edges with 2 La, 4 Y and 6 Sc, and corners with 6 La.", "The formation energy is relative to double hcp La, hcp Y (ferromagnetic in r²SCAN, unlike the real metal; the moments lower that metal by about 40 meV per Y atom), hcp Sc (ferromagnetic in r²SCAN, unlike the real metal; the moments lower that metal by about 40 meV per Sc atom) and orthorhombic S₈.", "No lower state came from starting with parallel or opposed spins."]}, "run_times": {"relaxation_and_ground_state": ["The learned potential PET-MAD, first guess at the structure, which DFT may not use (8 atoms): 14 s on 4 vCPUs (AMD EPYC).", "r²SCAN single point, 9 runs (8 atoms): from 8 s (240 k-points, light settings) to 16 s (224 k-points, spin-polarised, light settings) on 4 vCPUs (AMD EPYC), summing to 98 s.", "r²SCAN single point, 5 runs: from 11 s (8 atoms, 560 k-points) to 14 s (16 atoms, 120 k-points, spin-polarised, light settings) on 16 vCPUs (AMD EPYC), summing to 65 s.", "r²SCAN relaxation, 2 runs (8 atoms, 4 steps): 8 s (240 k-points) and 16 s (560 k-points) on 16 vCPUs (AMD EPYC).", "r²SCAN single point with band energies (8 atoms, 250 k-points, bands at 384 k-points): 11 s on 16 vCPUs (AMD EPYC).", "Together these used 34 vCPU-minutes."]}}